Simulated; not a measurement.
{"formula": "NbZnGa", "space_group": "Amm2", "property": "orbital make-up of the electronic states", "method": {"name": "r²SCAN, with Löwdin's projections of the states", "program": "our DFT code", "known_error": "In our tests on 61 crystals, our DFT code and VASP agreed within 0.05 eV on a centre and 1 point on a share nine times in ten, but another choice of orbitals often changes a share by 10 to 60% of itself, and typically moves a centre by 0.1 eV, or by 0.3 for an early metal's d and 0.7 for a metal's p."}, "notes": ["Our DFT code projects the states on free atoms' orbitals, made orthogonal by Löwdin's method, and our own script averages over energy, so counts and shares are approximate.", "A shell's centre is the mean energy of the middle 80% of its filled states, over all its element's atoms, and its marks are the means around their 10% and 90% points. Its count includes its share of the bonds, so a formally empty shell has one too.", "In our tests against measurement (in arXiv:1505.05245 and arXiv:2007.11150), r²SCAN put the d states of Zn and Cd 1.6 to 3.2 eV too high.", "Energies are from the Fermi level, and states are counted down to −17 eV. A shell may have gaps between its marks, so its centre is a mean and needn't be a level. Weight in a distant band can pull a mark far out, and the centre too.", "Densities of states are of both spins, and are converged to about 5%, except beside narrow peaks and in dips. Those at the Fermi level are averaged over about 0.1 eV, so beside a steep edge they take in its tail.", "The rest of the states lies in shells that aren't named, such as most elements' outer s, or in no orbital, as between the atoms. Most metals' empty p shells aren't projected on, so their neighbours' counts and shares take in part of that weight."], "structure": {"cell": {"a": 8.325, "b": 5.025, "c": 8.61}, "sites": [["Nb", "4c", 0.1888, 0, 0], ["Nb", "4c", 0.3164, 0, 0.3297], ["Zn", "2a", 0, 0, 0.493], ["Zn", "2b", 0.5, 0, 0.8315], ["Zn", "4d", 0, 0.2392, 0.2526], ["Ga", "4c", 0.2418, 0, 0.668], ["Ga", "4e", 0.5, 0.2426, 0.075]], "relaxed_in": "r²SCAN", "starting_structure": "a guess, made by putting other elements into another crystal's structure, and relaxing or resizing it with learned potentials"}, "values": {"filled_shells": {"Nb 4d": {"electrons_per_atom": 4.5, "centre_eV": -1.88, "lower_mark_eV": -5.5, "upper_mark_eV": -0.6}, "Zn 3d": {"electrons_per_atom": 9.9, "centre_eV": -7.74, "lower_mark_eV": -8.4, "upper_mark_eV": -7.1}, "Ga 4s": {"electrons_per_atom": 1.0, "centre_eV": -7.64, "lower_mark_eV": -10.9, "upper_mark_eV": -2.9}, "Ga 4p": {"electrons_per_atom": 2.6, "centre_eV": -4.08, "lower_mark_eV": -8.8, "upper_mark_eV": -1.2}}, "states_at_the_fermi_level_per_eV_per_atom": 0.23, "mean_states_per_eV_per_atom_in_ranges_from_the_fermi_level": {"−1.5 to 0 eV": 0.66, "−0.3 to 0 eV": 0.33, "0 to 0.3 eV": 0.14, "0 to 1.5 eV": 0.3}, "shares_at_the_fermi_level_percent": {"Nb 4d": 75, "Ga 4p": 13, "Zn 3d": 2, "Ga 4s": 1, "the rest": 9}, "states_at_the_fermi_level_per_eV_per_atom_of_its_element": {"Nb 4d": 0.51, "Zn 3d": 0.011, "Ga 4s": 0.007, "Ga 4p": 0.091}}, "ground_state": {"method": "r²SCAN", "program": "our DFT code", "energy_above_hull_meV_per_atom": 15, "magnetic_order": "none"}, "notes_on_the_results": {"notes": ["Within 1.5 eV of the Fermi level the density of states, per eV and atom and averaged over about 0.1 eV, is highest (1.24) at −1.05 eV. It stays above half of that from −1.73 to −0.88 eV, which reaches beyond those 1.5 eV. Within 1.5 eV of the Fermi level it is lowest (0.12) at +0.20 eV."]}, "run_times": {"this_property": ["Our DFT code, r²SCAN single point with density of states (12 atoms, 320 k-points, 1,800-point k-mesh for the density of states): 83 s on 16 vCPUs (AMD EPYC)."]}}